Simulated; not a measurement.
{"formula": "C15H16INO", "space_group": "P-1", "property": "orbital make-up of the electronic states", "method": {"name": "r²SCAN+rVV10, with Löwdin's projections of the states", "program": "our DFT code", "known_error": "In our tests on 61 crystals, our DFT code and VASP agreed within 0.05 eV on a centre and 1 point on a share nine times in ten, but another choice of orbitals often changes a share by 10 to 60% of itself, and typically moves a centre by 0.1 eV, or by 0.3 for an early metal's d and 0.7 for a metal's p."}, "notes": ["Our DFT code projects the states on free atoms' orbitals, made orthogonal by Löwdin's method, and our own script averages over energy, so counts and shares are approximate.", "A shell's centre is the mean energy of the middle 80% of its filled states, over all its element's atoms, and its marks are the means around their 10% and 90% points. Its count includes its share of the bonds, so a formally empty shell has one too.", "What a shell has below the lowest energy that is counted, as in the 2s bands of N, O and F, is left out, so its count can be short.", "Energies are from the valence-band top, and states are counted down to −12 eV. A shell may have gaps between its marks, so its centre is a mean and needn't be a level. Weight in a distant band can pull a mark far out, and the centre too.", "The shares of the highest filled and the lowest empty state are means over any states that are degenerate with them. Those within 0.3 eV can differ, since a flatter band nearby can outweigh that state.", "The rest of the states lies in shells that aren't named, such as most elements' outer s, or in no orbital, as between the atoms.", "These states are calculated without spin–orbit coupling, which would split I 5p.", "The remaining notes are on the crystal's structure and ground state.", "With spin–orbit coupling a gap in r²SCAN+rVV10 is usually too narrow, so it needn't be nearer the real one than the gap without."], "caution": "The crystal's structure or ground state is in some doubt; see the notes after the results.", "structure": {"cell": {"a": 7.239, "b": 8.272, "c": 11.809, "alpha": 89.82, "beta": 92.27, "gamma": 103.95}, "sites": [["C", "2i", -0.0126, 0.2373, 0.2226], ["C", "2i", 0.154, 0.6359, 0.6197], ["C", "2i", 0.1647, 0.7598, 0.7031], ["C", "2i", 0.1581, 0.3501, 0.223], ["C", "2i", 0.2094, 0.1229, 0.4914], ["C", "2i", 0.3043, 0.6393, 0.5513], ["C", "2i", 0.2975, 0.2142, 0.0696], ["C", "2i", 0.3338, 0.8857, 0.7136], ["C", "2i", 0.3116, 0.337, 0.1533], ["C", "2i", 0.3627, 0.5595, 0.8901], ["C", "2i", 0.3732, 0.6803, 0.9711], ["C", "2i", 0.4526, 0.2056, 0.0081], ["C", "2i", 0.4731, 0.7652, 0.5647], ["C", "2i", 0.4878, 0.8895, 0.6468], ["C", "2i", 0.4918, 0.414, 0.7481], ["H", "2i", 0.0399, 0.8687, 0.8349], ["H", "2i", 0.0284, 0.5339, 0.6101], ["H", "2i", 0.1195, 0.1533, 0.5559], ["H", "2i", 0.1455, 0.1286, 0.4066], ["H", "2i", 0.1828, 0.4553, 0.2804], ["H", "2i", 0.1625, 0.1261, 0.0537], ["H", "2i", 0.2329, 0.4653, 0.8695], ["H", "2i", 0.2309, -0.0019, 0.5058], ["H", "2i", 0.2486, 0.6843, 0.0181], ["H", "2i", 0.2975, 0.542, 0.489], ["H", "2i", 0.3433, 0.9838, 0.776], ["H", "2i", 0.3461, 0.339, 0.7506], ["H", "2i", 0.3832, 0.0128, 0.3401], ["H", "2i", 0.4067, 0.6615, 0.2312], ["H", "2i", 0.4392, 0.1105, 0.9433], ["H", "2i", 0.4843, 0.5356, 0.3366], ["O", "2i", 0.3865, 0.2456, 0.5042], ["N", "2i", 0.4845, 0.4493, 0.1694], ["I", "2i", 0.064, 0.8004, 0.2072]], "relaxed_in": "r²SCAN+rVV10", "starting_structure": "a measured one from the Crystallography Open Database"}, "values": {"filled_shells": {"C 2p": {"electrons_per_atom": 2.8, "centre_eV": -5.44, "lower_mark_eV": -9.4, "upper_mark_eV": -1.9}, "H 1s": {"electrons_per_atom": 0.7, "centre_eV": -6.1, "lower_mark_eV": -9.9, "upper_mark_eV": -3.5}, "O 2p": {"electrons_per_atom": 4.1, "centre_eV": -4.96, "lower_mark_eV": -8.4, "upper_mark_eV": -1.5}, "N 2p": {"electrons_per_atom": 2.6, "centre_eV": -6.32, "lower_mark_eV": -8.9, "upper_mark_eV": -2.7}, "I 5p": {"electrons_per_atom": 5.7, "centre_eV": -0.19, "lower_mark_eV": -0.4, "upper_mark_eV": -0.1}}, "shares_within_0.3_eV_of_the_valence_band_top_percent": {"I 5p": 83, "C 2p": 13, "O 2p": 2, "H 1s": 1, "the rest": 2}, "shares_within_0.3_eV_of_the_conduction_band_bottom_percent": {"C 2p": 80, "N 2p": 12, "O 2p": 3, "H 1s": 2, "I 5p": 1, "the rest": 3}, "shares_of_the_highest_filled_state_percent": {"I 5p": 72, "C 2p": 22, "O 2p": 3, "N 2p": 1, "H 1s": 1, "the rest": 2}, "shares_of_the_lowest_empty_state_percent": {"C 2p": 80, "N 2p": 11, "O 2p": 3, "H 1s": 2, "I 5p": 1, "the rest": 3}}, "ground_state": {"method": "r²SCAN+rVV10", "program": "our DFT code", "energy_above_hull_meV_per_atom": 191, "magnetic_order": "none"}, "notes_on_the_results": {"notes": ["The remaining notes are on the crystal's structure and ground state.", "Its volume ends 7% smaller than in the measured structure from which it began. The calculation leaves out thermal and zero-point expansion.", "In our tests on crystals of molecules, so narrow a gap in r²SCAN+rVV10 was typically 25 to 40% narrower than HSE06's, which may itself be too narrow."]}, "run_times": {"this_property": ["Our DFT code, r²SCAN+rVV10 single point with density of states (68 atoms, 36 k-points, 280-point k-mesh for the density of states): 2.3 min on 16 vCPUs (AMD EPYC)."]}}